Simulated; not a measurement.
{"material": "C2/m TaSb₂(001) on Fm-3m PtSn₂(110)", "family": "joints between two conductors", "design": {"substrate": "PtSn2", "film": "TaSb2", "fit": 1}, "method": "One abrupt interface between two stoichiometric slabs in vacuum, at 0 K, with the film strained to the substrate. Indices are on the axes of each space group's standard setting. Each crystal was relaxed beforehand in r²SCAN+rVV10 in VASP. The learned potential PET-MAD ranked its faces and endings, and with D3 chose the arrangement, and but for magnetic metals and some other magnets set the film's thinning and inner displacements and each slab's far face, which DFT holds as they are. r²SCAN+rVV10 in our DFT code (PAW, 480 eV, dipole correction) relaxed up to 6 Å on each side of the interface, and the same atoms of each slab alone, for up to three pairs of endings. The values are those of the pair with the highest work of separation less the cost of its two cuts, which is the potential's less what the bare slabs gain in DFT.", "check_against_measurements": {"summary": "The works were compared with published values for 30 pairs. The 6 pairs of solid elements, whose values rest on estimated surface energies, were 0.27 J/m² off (root mean square), but the 24 of a metal on a carbide, nitride or boride, mostly measured as liquid drops and then raised by 28% (the median by which the solid metals' calculated surface energies exceed their liquids' measured surface tensions), were 1.3 J/m² too high on average, and their differences hardly beat predicting none (1.15 against 1.26 J/m²). The work functions of 41 faces, nearly all of elements, were 0.31 eV off, and 0.11 eV too low on average. Works between other compounds, and the distance, are unchecked. About a fifth of the library was added after this comparison: most of its magnets, ordered alloys and semimetals, every crystal of over 24 atoms, and those with Pr, Nd or a noble gas.", "properties": {"work of separation": {"bar": "missed, with an error in a change of 1.18 J/m², against a bar of 0.45 and 1.44 for predicting no change", "least_change_taken_as_resolved": "1.45 J/m²"}, "contact potential": {"bar": "missed, with an error in a change of 0.41 eV, against a bar of 0.30 and 0.82 for predicting no change", "least_change_taken_as_resolved": "0.45 eV"}}}, "warnings": ["Nothing tests how far the two crystals would react in time, or whether this interface could be grown. Other faces, endings or oxygen contents can give very different values."], "caution": "Some of these results are doubtful; see the notes after them.", "substrate": {"formula": "PtSn2", "space_group": "Fm-3m", "lattice_lengths_A": [6.455, 6.455, 6.455], "face": "(110)", "cells_in_the_ending": 1, "outer_planes_before_relaxing": "PtSn₂, PtSn₂ at 2.3 Å", "on_the_relaxed_bare_face": "each element's outermost atom lies at a depth of 0.0 Å for Sn and 0.3 Å for Pt", "bare_work_function_eV": 4.47}, "film": {"formula": "TaSb2", "space_group": "C2/m", "lattice_lengths_A": [10.245, 3.672, 8.328], "face": "(001)", "cells_in_the_ending": 1, "outer_planes_before_relaxing": "Ta, Sb at 0.6 Å, Sb at 2.2 Å, Ta at 2.7 Å", "on_the_relaxed_bare_face": "each element's outermost atom lies at a depth of 0.0 Å for Sb and 0.1 Å for Ta", "note": "The lattice lengths are the unstrained crystal's, and the bare levels the strained film's.", "bare_work_function_eV": 3.79}, "fit": "6 cells of TaSb₂(001) on 4 of PtSn₂(110), with [010] along [1-1-1], in 117.9 Å² and 144 atoms; the film is strained by +2.9% and +1.5% in the plane and −1.8% along its normal", "values": {"work_of_separation_J_per_m2": 1.94, "shortest_distance_across_A": 2.71, "contact_potential_eV": -0.68}, "standard_errors": {}, "definitions": {"work_of_separation_J_per_m2": "The energy to part the interface into two relaxed slabs, with the film still strained.", "shortest_distance_across_A": "The shortest distance between an atom of the substrate and one of the film.", "contact_potential_eV": "The film's work function less the substrate's, on the bare faces that join."}, "search": ["the learned potential PET-MAD, with D3's dispersion, relaxed 30 placings of 3 pairs of endings, and has a work of separation of 2.18 J/m² for this one", "PtSn₂ ends, before relaxing and in one cell of its face, in PtSn₂, PtSn₂ at 2.3 Å", "TaSb₂ ends, before relaxing and in one cell of its face, in Ta, Sb at 0.6 Å, Sb at 2.2 Å, Ta at 2.7 Å"], "other_endings": ["in the same DFT with TaSb₂ ending in Sb, Ta at 2.0 Å, Sb at 2.5 Å, which ranks 0.80 J/m² behind: contact potential +0.21 eV and work of separation 0.96 J/m², with a bare work function of 4.68 eV for TaSb₂ and Sb–Pt nearest across (its joined cell's furthest atom, of Sb, moved 1.24 Å; less sure, for a rearranged joined cell and a rearranged bare slab)", "in the same DFT with TaSb₂ ending in Sb, Sb at 0.5 Å, Ta at 2.5 Å, which ranks 1.15 J/m² behind: contact potential +0.16 eV and work of separation 0.79 J/m², with a bare work function of 4.63 eV for TaSb₂ and Sb–Pt nearest across (its joined cell's furthest atom, of Sn, moved 0.89 Å)"], "bonding": "shortest distance across 2.71 Å (Ta–Pt, the film's atom first); contacts within 1.17 times their covalent radii and 0.7 Å of both atoms' shortest: Ta–Pt 4.2 per nm² at 2.71–3.34 Å, Ta–Sn 9.3 per nm² at 2.74–3.45 Å, Sb–Pt 0.8 per nm² at 2.83 Å, Sb–Sn 2.5 per nm² at 3.01–3.19 Å", "structure": {"cell_A": [[9.129, 6.455, 0.0], [-9.129, 6.455, 0.0], [0.0, 0.0, 40.32]], "symbols": "Pt Sn Sn Pt Sn Sn Pt Sn Sn Pt Sn Sn Pt Sn Sn Pt Sn Sn Pt Sn Sn Pt Sn Sn Pt Sn Sn Pt Sn Sn Pt Sn Sn Pt Sn Sn Pt Sn Sn Pt Sn Sn Pt Sn Sn Pt Sn Sn Pt Sn Sn Pt Sn Sn Pt Sn Sn Pt Sn Sn Pt Sn Sn Pt Sn Sn Pt Sn Sn Pt Sn Sn Sb Sb Ta Sb Sb Ta Sb Sb Ta Sb Sb Ta Sb Sb Ta Sb Sb Ta Sb Sb Ta Sb Sb Ta Sb Sb Ta Sb Sb Ta Sb Sb Ta Sb Sb Ta Sb Sb Ta Sb Sb Ta Sb Sb Ta Sb Sb Ta Sb Sb Ta Sb Sb Ta Sb Sb Ta Sb Sb Ta Sb Sb Ta Sb Sb Ta Sb Sb Ta Sb Sb Ta", "substrate_atoms": 72, "positions_from_the_learned_potential_A": [[-2.29, 9.69, 7.41], [4.56, 4.87, 7.16], [-4.57, 8.04, 7.15], [-4.56, 6.46, 9.59], [-2.28, 8.05, 9.51], [6.85, 4.87, 9.51], [-2.28, 9.68, 11.8], [4.56, 4.84, 11.8], [-4.56, 8.07, 11.8], [-4.56, 6.45, 14.09], [-2.28, 8.07, 14.09], [6.85, 4.84, 14.09], [-2.27, 9.67, 16.33], [4.61, 4.82, 16.33], [-4.57, 8.05, 16.36], [-4.63, 6.55, 18.71], [-2.27, 8.0, 18.51], [-2.37, 11.17, 18.82], [2.28, 3.23, 7.41], [-0.0, 4.87, 7.16], [-0.0, 1.59, 7.15], [-0.0, 0.0, 9.59], [-6.85, 8.05, 9.51], [2.28, 4.87, 9.51], [2.28, 3.23, 11.8], [-0.0, 4.84, 11.8], [0.0, 1.61, 11.8], [0.0, 0.0, 14.09], [-6.85, 8.07, 14.09], [2.28, 4.84, 14.09], [2.27, 3.21, 16.32], [-0.01, 4.8, 16.3], [-0.07, 1.56, 16.43], [0.0, 12.77, 18.68], [2.22, 1.74, 18.58], [2.33, 4.86, 18.52], [2.28, 9.69, 7.41], [-0.0, 11.32, 7.16], [-0.0, 8.04, 7.15], [-0.0, 6.46, 9.59], [2.28, 8.05, 9.51], [-6.85, 4.87, 9.51], [2.28, 9.68, 11.8], [-0.0, 11.3, 11.8], [-0.0, 8.07, 11.8], [0.0, 6.45, 14.09], [2.28, 8.07, 14.09], [-6.85, 4.84, 14.09], [2.3, 9.71, 16.45], [-0.05, 11.3, 16.39], [0.04, 8.12, 16.3], [0.04, 6.48, 18.44], [2.3, 8.04, 18.78], [2.22, 11.3, 18.68], [-2.29, 3.23, 7.41], [-4.57, 4.87, 7.16], [4.56, 8.04, 7.15], [4.56, 6.46, 9.59], [6.85, 8.05, 9.51], [-2.28, 4.87, 9.51], [-2.28, 3.23, 11.8], [-4.56, 4.84, 11.8], [4.56, 8.07, 11.8], [4.56, 6.45, 14.09], [6.85, 8.07, 14.09], [-2.28, 4.84, 14.09], [-2.29, 3.23, 16.33], [-4.53, 4.88, 16.43], [4.56, 8.08, 16.36], [4.63, 6.45, 18.52], [-2.33, 1.66, 18.78], [-2.16, 4.87, 18.62], [0.24, 3.64, 33.17], [-0.03, 0.78, 32.59], [0.94, 2.63, 30.55], [-6.44, 6.63, 30.06], [-0.17, 0.96, 28.45], [0.05, 3.92, 27.9], [-6.57, 6.83, 25.94], [0.93, 2.63, 25.46], [-1.08, 2.32, 23.53], [-8.49, 6.33, 23.05], [0.73, 2.84, 21.28], [-6.67, 6.74, 20.89], [-4.32, 6.87, 33.17], [-4.59, 4.0, 32.59], [-3.62, 5.86, 30.55], [-1.88, 3.41, 30.06], [-4.74, 4.19, 28.45], [-4.52, 7.15, 27.9], [-2.01, 3.61, 25.94], [-3.63, 5.86, 25.46], [-5.67, 5.58, 23.48], [-3.96, 3.07, 23.08], [-3.77, 5.96, 21.29], [-2.1, 3.44, 21.05], [6.33, 7.94, 33.17], [6.06, 5.08, 32.59], [7.03, 6.93, 30.55], [-0.36, 10.94, 30.06], [5.91, 5.27, 28.45], [6.13, 8.22, 27.9], [-0.49, 11.14, 25.94], [7.02, 6.94, 25.46], [4.93, 6.59, 23.5], [-2.41, 10.61, 22.99], [7.0, 6.98, 21.57], [-0.38, 11.15, 20.97], [1.76, 11.17, 33.17], [1.49, 8.31, 32.59], [2.46, 10.16, 30.55], [4.21, 7.71, 30.06], [1.35, 8.49, 28.45], [1.57, 11.45, 27.9], [4.08, 7.91, 25.94], [2.45, 10.16, 25.46], [0.41, 9.84, 23.51], [2.15, 7.37, 22.96], [2.44, 10.23, 21.46], [4.22, 7.84, 20.93], [3.28, 5.79, 33.17], [3.02, 2.93, 32.59], [3.98, 4.78, 30.55], [-3.4, 8.78, 30.06], [2.87, 3.12, 28.45], [3.09, 6.07, 27.9], [-3.53, 8.98, 25.94], [3.97, 4.79, 25.46], [1.91, 4.47, 23.45], [-5.5, 8.49, 22.88], [3.92, 4.92, 21.24], [-3.44, 8.93, 20.92], [-1.28, 9.02, 33.17], [-1.55, 6.15, 32.59], [-0.58, 8.01, 30.55], [1.16, 5.56, 30.06], [-1.69, 6.34, 28.45], [-1.47, 9.3, 27.9], [1.04, 5.76, 25.94], [-0.59, 8.01, 25.46], [-2.64, 7.7, 23.44], [-0.92, 5.25, 22.95], [-0.64, 8.22, 21.3], [1.01, 5.73, 20.9]], "relaxed_positions_A": [[-2.29, 9.69, 7.41], [4.56, 4.87, 7.16], [-4.57, 8.04, 7.15], [-4.56, 6.46, 9.59], [-2.28, 8.05, 9.51], [6.85, 4.87, 9.51], [-2.28, 9.68, 11.8], [4.56, 4.84, 11.8], [-4.56, 8.07, 11.8], [-4.56, 6.45, 14.09], [-2.28, 8.07, 14.09], [6.85, 4.84, 14.09], [-2.28, 9.66, 16.32], [4.61, 4.83, 16.37], [-4.59, 8.03, 16.39], [-4.68, 6.49, 18.74], [-2.32, 7.98, 18.55], [-2.43, 11.15, 18.91], [2.28, 3.23, 7.41], [-0.0, 4.87, 7.16], [-0.0, 1.59, 7.15], [-0.0, 0.0, 9.59], [-6.85, 8.05, 9.51], [2.28, 4.87, 9.51], [2.28, 3.23, 11.8], [0.0, 4.84, 11.8], [0.0, 1.61, 11.8], [0.0, 0.0, 14.09], [-6.85, 8.07, 14.09], [2.28, 4.84, 14.09], [2.26, 3.19, 16.32], [-0.0, 4.82, 16.34], [-0.08, 1.52, 16.48], [0.03, 12.75, 18.75], [2.21, 1.74, 18.63], [2.37, 4.82, 18.6], [2.28, 9.69, 7.41], [-0.0, 11.32, 7.16], [-0.0, 8.04, 7.15], [-0.0, 6.46, 9.59], [2.28, 8.05, 9.51], [-6.85, 4.87, 9.51], [2.28, 9.68, 11.8], [0.0, 11.3, 11.8], [0.0, 8.07, 11.8], [0.0, 6.45, 14.09], [2.28, 8.07, 14.09], [-6.85, 4.84, 14.09], [2.28, 9.71, 16.41], [-0.07, 11.31, 16.43], [0.03, 8.09, 16.36], [0.06, 6.48, 18.53], [2.33, 8.04, 18.8], [2.23, 11.25, 18.71], [-2.29, 3.23, 7.41], [-4.57, 4.87, 7.16], [4.56, 8.04, 7.15], [4.56, 6.46, 9.59], [6.85, 8.05, 9.51], [-2.28, 4.87, 9.51], [-2.28, 3.23, 11.8], [-4.56, 4.84, 11.8], [4.56, 8.07, 11.8], [4.56, 6.45, 14.09], [6.85, 8.07, 14.09], [-2.28, 4.84, 14.09], [-2.3, 3.24, 16.3], [-4.55, 4.88, 16.45], [4.57, 8.08, 16.37], [4.65, 6.47, 18.53], [-2.32, 1.68, 18.81], [-2.19, 4.85, 18.64], [0.25, 3.65, 33.25], [-0.01, 0.79, 32.66], [0.95, 2.64, 30.63], [-6.43, 6.65, 30.14], [-0.16, 0.98, 28.53], [0.06, 3.93, 27.98], [-6.56, 6.85, 26.01], [0.94, 2.65, 25.54], [-1.09, 2.33, 23.59], [-8.46, 6.31, 23.08], [0.75, 2.85, 21.37], [-6.62, 6.74, 20.95], [-4.31, 6.88, 33.25], [-4.58, 4.02, 32.66], [-3.61, 5.87, 30.63], [-1.86, 3.42, 30.14], [-4.72, 4.21, 28.53], [-4.5, 7.16, 27.98], [-1.99, 3.62, 26.01], [-3.62, 5.88, 25.54], [-5.65, 5.57, 23.54], [-3.91, 3.04, 23.14], [-3.75, 5.98, 21.36], [-2.1, 3.43, 21.05], [6.34, 7.96, 33.25], [6.07, 5.09, 32.66], [7.04, 6.95, 30.63], [-0.34, 10.95, 30.14], [5.93, 5.28, 28.53], [6.15, 8.24, 27.98], [-0.47, 11.15, 26.01], [7.03, 6.95, 25.54], [4.95, 6.61, 23.57], [-2.37, 10.61, 23.05], [7.0, 7.0, 21.63], [-0.37, 11.14, 20.97], [1.77, 11.18, 33.25], [1.51, 8.32, 32.66], [2.48, 10.18, 30.63], [4.22, 7.72, 30.14], [1.36, 8.51, 28.53], [1.58, 11.47, 27.98], [4.09, 7.92, 26.01], [2.46, 10.18, 25.54], [0.42, 9.86, 23.58], [2.18, 7.38, 22.99], [2.44, 10.26, 21.55], [4.25, 7.89, 20.95], [3.3, 5.8, 33.25], [3.03, 2.94, 32.66], [4.0, 4.8, 30.63], [-3.39, 8.8, 30.14], [2.88, 3.13, 28.53], [3.1, 6.09, 27.98], [-3.52, 9.0, 26.01], [3.99, 4.8, 25.54], [1.94, 4.5, 23.52], [-5.47, 8.47, 22.94], [3.93, 4.96, 21.38], [-3.41, 8.96, 20.98], [-1.27, 9.03, 33.25], [-1.54, 6.17, 32.66], [-0.57, 8.02, 30.63], [1.18, 5.57, 30.14], [-1.68, 6.36, 28.53], [-1.46, 9.31, 27.98], [1.05, 5.77, 26.01], [-0.58, 8.03, 25.54], [-2.63, 7.73, 23.46], [-0.88, 5.23, 23.0], [-0.63, 8.25, 21.34], [1.04, 5.73, 20.95]], "largest_force_eV_per_A": 0.03}, "notes_on_the_results": {"warnings": ["TaSb₂ has few states at its Fermi level, which its faces, strain or doping can therefore move, and it's calculated without spin–orbit coupling."]}, "run_times": ["structure search with the learned potential PET-MAD and D3 (144 atoms): 218 s on 16 vCPUs (AMD EPYC).", "r²SCAN+rVV10 relaxation of a slab in our DFT code, 7 runs (72 to 144 atoms): 71 to 727 s each on 16 vCPUs (AMD EPYC, Intel Xeon).", "r²SCAN+rVV10 single point of a slab in our DFT code, 3 runs (144 atoms): 280 to 328 s each on 60 vCPUs (AMD EPYC, Intel Xeon).", "r²SCAN+rVV10 single point of a slab in our DFT code, 4 runs (72 atoms): 109 to 201 s each on 16 vCPUs (AMD EPYC)."]}